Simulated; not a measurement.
{"formula": "Rh8In", "space_group": "I4/mmm", "property": "electric field gradients and quadrupole couplings", "method": {"name": "r²SCAN", "program": "dft", "known_error": "In our tests on 74 crystals, none a known magnet or with a U, 83 quadrupole couplings lay typically 10% from the measured ones, but small ones can be far off, and in four salts with nearly degenerate d orbitals Fe's Mössbauer splittings were mostly 1.6 to 3 times too large."}, "notes": ["The gradients are for atoms at rest. Vzz is the tensor's principal value of largest size. A coupling is the size of eQVzz/h, for the isotope's tabulated quadrupole moment Q (Stone, IAEA, INDC(NDS)-0833, 2021). A site's number counts its element's sites in the structure's order.", "Spin–orbit coupling is left out, which can move the gradients at and beside In. In our tests it moved some heavy elements' by next to nothing, and Bi's in Bi₂Se₃ by over half.", "The gradients are those of the magnetic state, whose order, uneven filling of the orbitals or slight distortion can give a site a gradient or an asymmetry that the structure's symmetry forbids. Where it makes a site's atoms differ, the largest is given. An NQR line leaves out the hyperfine field of that order, which would split it."], "caution": "Some of these results are doubtful; see the notes after them.", "structure": {"cell": {"a": 8.203, "c": 3.856}, "sites": [["Rh", "8h", 0.3273, 0.3273, 0], ["Rh", "8i", 0.3376, 0, 0], ["In", "2a", 0, 0, 0]], "relaxed_in": "r²SCAN", "starting_structure": "a calculated one from the Open Quantum Materials Database"}, "values": {"sites": {"Rh1": {"Vzz_1e21_V_per_m2": -1.48, "asymmetry": 0.61}, "Rh2": {"Vzz_1e21_V_per_m2": -1.89, "asymmetry": 0.6}, "In": {"Vzz_1e21_V_per_m2": 1.74, "asymmetry": 0.0, "Vzz_axis": "along c", "isotope": "115In", "quadrupole_coupling_size_MHz": 32.4, "highest_NQR_line_MHz": 5.4}}}, "ground_state": {"method": "r²SCAN", "program": "dft", "energy_above_hull_meV_per_atom": 67, "magnetic_order": "ferromagnetic"}, "notes_on_the_results": {"notes": ["By Löwdin's projections, In's p orbital along the axis of Vzz holds 0.75 electrons, and the two across it 0.80 each on average. These counts move charge from anions to cations, so they compare only between sites with like neighbours, and to about 0.03 electron. In our tests an imbalance of under 0.2 electron followed the gradient poorly.", "At Rh1 and Rh2, a coarser mesh of k-points may change the gradient by up to a quarter, or by 0.04 × 10²¹ V/m² where it is small.", "The remaining notes are on the crystal's structure and ground state.", "DFT often gives a metal weak moments that the real one lacks, so this one's may not be real.", "The ground state leaves out spin–orbit coupling, which is strong on Rh, and can change or remove the moments, and with them the order and any gap."]}, "run_times": {"this_property": ["r²SCAN single point with electric field gradients, 2 runs (9 atoms, spin-polarised): 66 s (1,536 k-points) and 91 s (3,000 k-points) on 16 vCPUs (Intel Xeon).", "r²SCAN single point (9 atoms, 648 k-points, spin-polarised): 2.0 min on 4 vCPUs (Intel Xeon).", "Together these used 50 vCPU-minutes."]}}